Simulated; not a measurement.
{"formula": "Sr2MgPd4Bi3", "space_group": "P-4m2", "property": "optical response and colour of a metal", "method": {"name": "r²SCAN+rVV10", "program": "dft", "known_error": "In our tests on 21 metals, its reflectance near 633 nm missed the measured one by 4 percentage points in the median, but by 19 to 28 in copper, TiN and AuAl₂, and in an earlier test by 38 in VN."}, "notes": ["The spectrum is that of independent particles, without local fields or spin–orbit coupling. The free electrons' damping isn't calculated, but taken as 0.1 eV. The transitions between bands are smeared by 0.1 eV, and their lifetimes, which would smooth peaks and dips, are left out.", "A reflectance is a flat surface's at normal incidence, and the colour is that of its mirror reflection in daylight. They and ε are means over polarisations. The film is free-standing and has that mean ε, and the sunlight is AM1.5G. The sphere is far smaller than the wavelength, and a value for a range is a mean over photon energy. The dip is the lowest clear local minimum from 390 to 750 nm, and its place is only rough.", "The lowest plasmon is taken as the first energy at which ε₁ rises through zero with an ε₂ under 2, or under 5 if that zero is sharp. The strongest peak of energy loss can lie far higher. Over 8 eV ε₁ often grazes zero, so the plasmon can be many eV wide, and another zero could have counted. Its energy hasn't been tested against measurement."], "structure": {"cell": {"a": 4.675, "c": 11.036}, "sites": [["Sr", "2g", 0, 0.5, 0.2626], ["Mg", "1a", 0, 0, 0], ["Pd", "1c", 0.5, 0.5, 0.5], ["Pd", "1d", 0, 0, 0.5], ["Pd", "2g", 0, 0.5, 0.8744], ["Bi", "1b", 0.5, 0.5, 0], ["Bi", "2g", 0, 0.5, 0.6308]], "relaxed_in": "r²SCAN+rVV10", "starting_structure": "a calculated one from the Alexandria database"}, "values": {"unscreened_plasma_energy_of_free_electrons_eV": 3.88, "least_unscreened_plasma_energy_over_polarisations_eV": 2.94, "polarisation_of_plasmon_and_onset": "across c", "lowest_plasmon_eV": 11.19, "interband_onset_eV": null, "reflectance_percent": {"450 nm": 32, "550 nm": 52, "633 nm": 56, "650 nm": 57}, "permittivity_at_633_nm": {"ε1": -5.1, "ε2": 11}, "dip_in_reflectance": {"wavelength_nm": 440, "reflectance_percent": 31}, "interband_ε2": {"0.5 eV": 68, "0.75 eV": 35, "1 eV": 21, "1.25 eV": 21, "1.5 eV": 17, "2 eV": 10, "3 eV": 8.1, "5 eV": 6.0}, "plasmonic_quality_−ε1/ε2_at_633_nm": 0.47, "colour_CIELAB": {"L*": 77, "a*": -2, "b*": 20, "C*": 21}, "sunlight_absorbed_by_an_opaque_piece_percent": 44, "daylight_through_a_10_nm_film_percent": 44, "width_of_hyperbolic_range_eV": 0.0, "absorption_of_a_small_sphere_in_water_um2_per_um3": {"400 to 700 nm": 26, "700 to 1350 nm": 7.6}, "mean_interband_ε2_from_800_to_2500_nm": 29}, "ground_state": {"method": "r²SCAN+rVV10", "program": "dft", "energy_above_hull_meV_per_atom": 51, "magnetic_order": "none"}, "notes_on_the_results": {"notes": ["The free electrons' plasma energy is 3.88 eV (4.3 across c and 2.9 along c). The plasmon is given for light polarised across c, where the crystal conducts best. That polarisation's ε₁ first rises through zero at 2.31 eV, but with an ε₂ of 9.7 that is too damped to count as a plasmon. The lowest zero that is sharp, or has little loss, is the plasmon at 11.19 eV. By axis, the lowest plasmons are: none under 8 eV (a zero at 2.31 eV is too damped) across c and 2.69 eV (a zero at 0.22 eV is too damped) along c.", "Up to 8 eV, the mean ε₂ of the transitions between bands has a local peak of 9.3 at 3.2 eV. For light polarised across c, the ε₂ of the transitions between bands is already over 1 at 0.3 eV, the lowest energy that is looked at, so no onset is given. A clear window, in which it stays under 1 just above the plasmon, is looked for only where the plasmon lies under 5 eV.", "At 633 nm, by axis, ε is −0.88 + 12i across c and −14 + 9.2i along c. Depending on the polarisation, it reflects 47% across c and 76% along c, a contrast of 29 points.", "Between 0.5 and 5 eV, a small sphere of it in water absorbs with its most prominent peak at 2.50 eV, where its cross-section for each volume is 43 μm² per μm³ and ε is −2.9 + 3.2i for the polarisation that absorbs most. By 5 eV that cross-section has risen further, to 66. The sphere's plasmon needs ε₁ near −3.5 and a small ε₂.", "From 4.48 eV to 5.86 eV, ε₁ is negative for one polarisation and positive for another, and that is the widest of several such stretches. But to count as hyperbolic it has to be larger in size than ε₂ in both, and no such range is 0.05 eV wide. Within that stretch it comes nearest at 4.85 eV, where ε is 0.80 + 6.2i across c and −0.85 + 6.6i along c."]}, "run_times": {"this_property": ["r²SCAN+rVV10 single point with independent-particle optics (10 atoms, 256 k-points, 128-point k-mesh for the optics, 174 bands, k·p interpolation between the k-points): 2.4 min on 4 vCPUs (AMD EPYC)."]}}